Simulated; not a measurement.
{"formula": "Co2TiGa", "space_group": "Fm-3m", "property": "relaxed structure and ground state", "method": {"name": "vdW-DF-cx", "program": "VASP 6.6.1", "in_general": "The crystal is relaxed with density functional theory in VASP, a plane-wave PAW code, using vdW-DF-cx, a nonlocal van der Waals functional, with spin. DFT starts from a learned potential's guess (PET-MAD or PET-OMat) where that lies near the starting structure, and from the starting structure too where the guess goes far. A few collinear magnetic orders are tried wherever a moment survives, and the relaxation keeps the starting symmetry unless such an order lowers it. All this is at 0 K, for perfectly ordered crystals, without zero-point energy, spin–orbit coupling or a Hubbard U. VASP gives the energies, forces and stresses, and our own optimiser moves the atoms and the cell, with the stress corrected for the finite cutoff.", "caveats": ["This functional's exchange is a GGA's, which makes a magnetic insulator's gap far too narrow, or closes it. In our test rev-vdW-DF2 gave NiCl₂ 1.0 eV, where HSE06 gave 4.2."]}, "notes": ["This functional's exchange is a GGA's, which makes a magnetic insulator's gap far too narrow, or closes it. In our test rev-vdW-DF2 gave NiCl₂ 1.0 eV, where HSE06 gave 4.2."], "values": {"volume_Å3_per_atom": 11.98, "density_g_per_cm3": 8.16, "formation_energy_eV_per_atom": -0.552, "band_gap_eV": 0.0, "magnetic_order": "ferromagnetic", "net_spin_moment_μB_per_formula_unit": 1.0, "largest_atomic_spin_moment_μB": 0.59}, "structure": {"cell": {"a": 5.765}, "sites": [["Co", "8c", 0.25, 0.25, 0.25], ["Ti", "4a", 0, 0, 0], ["Ga", "4b", 0.5, 0.5, 0.5]], "relaxed_in": "vdW-DF-cx", "starting_structure": "a measured one from the Crystallography Open Database", "before_relaxation": {"space_group": "Fm-3m", "cell": {"a": 5.848}, "sites": [["Co", "8c", 0.25, 0.25, 0.25], ["Ti", "4a", 0, 0, 0], ["Ga", "4b", 0.5, 0.5, 0.5]]}}, "measured": ["Measured at an unlisted temperature: a = 5.848 Å (Ooiwa, Journal of the Physical Society of Japan 54, 1581, 1985; COD 1525031). The relaxed volume is 4.2% smaller."], "notes_on_the_results": {"notes": ["Relaxed Co₂TiGa: space group Fm-3m, 4 atoms in the primitive cell, 11.98 Å³ per atom, 8.16 g/cm³", "Neighbours: Co has 4 Ga at 2.50 Å, 4 Ti at 2.50 Å and 6 Co at 2.88 Å. Ti has 8 Co at 2.50 Å and 6 Ga at 2.88 Å. Ga has 8 Co at 2.50 Å and 6 Ti at 2.88 Å.", "Formation energy: −0.552 eV per atom, from ferromagnetic hcp Co (space group P6_3/mmc), ω-Ti (space group P6/mmm; vdW-DF-cx puts this form 14 meV per atom lower than hcp Ti) and α-Ga (space group Cmce).", "Magnetism: ferromagnetic, with a net moment of 1.00 μB per formula unit (μ₀M = 0.242 T). The moments within atomic spheres, whose radii are about 0.4 of each atom's shortest bond and so grow with it, are Co 0.59, Ti −0.10 μB.", "This is the lowest state found from eight collinear starts. On the structure relaxed from parallel spins, rougher runs with fewer k-points give the states these energies in meV per Co, by the share of Co–Co pairs that are opposed: parallel, 0; 1/3 at 2.88 Å, +9.1; 1/6 at 2.88 Å, +11.1; 2/3 at 2.88 Å (0.2 μB on Co), +23. With each relaxed and with the full k-points, the best other state lies 7.3 meV per Co higher. The list leaves out the state without moments, which lies at +25.", "Band gap (vdW-DF-cx): none, so it is a metal. The density of states at the Fermi level, averaged over about 0.1 eV, is 0.40 per eV per atom. Its spin polarisation is 86%, in favour of the majority spin."]}, "run_times": {"this_calculation": ["VASP, vdW-DF-cx single point, 9 runs: from 23 s (4 atoms, 5×5×5 k-mesh, spin-polarised, light settings) to 5.3 min (8 atoms, 1,728 k-points, spin-polarised) on 16 vCPUs, summing to 18 min.", "VASP, vdW-DF-cx single point, 3 runs (16 atoms, spin-polarised): from 3.0 min (128 k-points, light settings) to 25 min (256 k-points) on 32 vCPUs, summing to 37 min.", "The learned potential PET-OMat, finite-difference Hessian to precondition DFT's relaxation, 6 runs: from 7 s (8 atoms) to 10 s (16 atoms) on 4 vCPUs, summing to 54 s.", "VASP, vdW-DF-cx relaxation, 4 runs (spin-polarised): from 1.8 min (4 atoms, 432 k-points, 3 steps) to 20 min (8 atoms, 1,728 k-points, 5 steps) on 16 vCPUs, summing to 30 min.", "VASP, vdW-DF-cx relaxation, 3 runs (16 atoms, spin-polarised): from 51 min (256 k-points, 4 steps) to 3.0 h (864 k-points, 14 steps) on 32 vCPUs (AMD EPYC), summing to 5.0 h.", "VASP, vdW-DF-cx single point with band energies (4 atoms, 3,456 k-points, bands at 96 k-points, spin-polarised): 2.0 min on 16 vCPUs (AMD EPYC).", "Together these used 194 vCPU-hours."]}}